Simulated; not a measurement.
{"material": "amorphous SiO₂/largely crystalline HfO₂ with an oxide layer of 50% Ga and 50% Sc, at 3.6×10¹⁴ cations/cm²", "family": "thinner and thicker dipole layers between amorphous silica and largely crystalline hafnia", "design": {"dopant": "Sc", "codopant": "Ga", "share": 50, "cations": 4}, "added_cations_1e14_per_cm2": {"Ga": 1.81, "Sc": 1.81}, "method": "Learned potentials made this structure. NEP89 quenched the two films, and PET-MAD relaxed them, and then, with every mass set to 25 u, melted the middle of the stack at 5000 K, held it at 3200 K for 4.5 ps, cooled it to 1400 K in 9 ps and then to 100 K, and relaxed it. r²SCAN at 500 eV (PAW, Γ point, dipole correction) then relaxed it for up to 12 steps, towards 0.12 eV/Å. Atoms tagged 0 stayed where the potentials put them, and those tagged 2 moved as one body. The undoped stacks' and crystalline oxides' values were calculated beforehand in the DFT code, with the same PAW files. A threshold shift is the vacuum step of a blank, which is the same stack with a layer of HfO₂, less this stack's. The blank's layer has as many cations as this one. What HSE06 adds to the blank is taken from a blank with eight. No cell was tested for whether bonds still join the silica to the hafnia.", "check_against_measurements": "At this dose the method failed its check. With La, Al and Y, mean shifts from the blank were 0.165 V off, where predicting no shift gives 0.166, though the three came out in the measured order. From the stack with no layer, which wasn't the check's zero, they were 0.05 V off. The measured values were interpolated or scaled from other doses, and the other elements and quantities are unchecked at this one. No measured shift was compared for Ga. Measured with Sc alone, in other stacks: −0.05 V for a whole film of its oxide, with fixed charge taken out (Adachi et al., ECS Transactions 11(4), 157, 2007).", "limits": "There is no silicon channel, gate metal or fixed charge, and the layer was put at the interface by hand. The potentials have no explicit long-range electrostatics. PET-MAD's energies favour large dipoles more than r²SCAN's do, so it probably exaggerates differences between layers. The slab's free faces can set its gap. The melt's height is fixed by an assumed volume for each oxide, which the added thickness mostly repeats.", "note": "This is one small glass. Its step scatters from glass to glass by 0.6 to 1.2 V, depending on the layer, so only the mean of many is a prediction. A state's shares are as the DFT code divides it among the atoms, and another division would give other shares.", "zero_of_the_shifts": "The blank only adds HfO₂ to HfO₂, which should shift nothing, yet its vacuum step lies 0.21 ± 0.05 V from that of the stack with no layer, for an unknown cause. So the zero of these shifts is unsure by about that much, and those from the blank were mostly more negative than the measured ones. This layer's mean shift is negative from the blank and positive from the stack with no layer, so the calculation doesn't show which way it moves a threshold.", "threshold_shift_of_all_cells_V": {"mean": -0.055, "standard_error": 0.077, "cells": 127, "mean_from_the_stack_with_no_layer": 0.153}, "r2SCAN": {"vacuum_step_hafnia_less_silica_eV": -2.208, "slab_gap_eV": 3.772, "highest_filled_state_shares": {"O": 0.95, "Si": 0.05, "Hf": 0.0, "Sc": 0.0, "Ga": 0.0}, "lowest_empty_state_shares": {"O": 0.39, "Si": 0.0, "Hf": 0.6, "Sc": 0.0, "Ga": 0.0}, "threshold_shift_V": 1.126, "largest_force_left_eV_per_angstrom": 0.062, "dopants": {"Ga": {"effective_coordination_number": 3.7, "oxygen_bond_angstrom": 1.832, "share_of_its_oxygens_on_Si": 0.5, "share_of_its_oxygens_on_Hf": 0.62}, "Sc": {"effective_coordination_number": 4.32, "oxygen_bond_angstrom": 2.022, "share_of_its_oxygens_on_Si": 0.43, "share_of_its_oxygens_on_Hf": 0.57}}, "Si_O_Si_bridges": 44, "oxygens_on_one_Si": 8, "O_O_bonds": 0}, "structure_from_the_learned_potentials": {"cell_angstrom": [10.5, 10.5, 28.0], "elements": "O O Si Si Si Si O Si O O O Si O O O O O O O O Si Si Si Si O O O O O O O Si O O O O O O Si O Si O O O Si Si Si Si O O Si Si Si O O O Si O O O O O O Si Si Si O O O O O O Hf O O O Hf O Hf O O Hf Hf O Hf O O O O Hf O Hf Hf O O O O O O O O O O O O O O O O Hf O O Hf Hf O Hf O O O O Hf Hf Hf O Hf Hf Hf Hf O O O O O O Hf O O O O Hf Hf O O Hf Sc O Sc Ga Ga O O O O O", "tags": "0100001111100111010100100100001000100110110110111110111110110001001100001121112222212221222111221122212121111112122221121212122112112221121121211111111111", "positions_angstrom": [[1.488, 1.186, 7.1], [3.742, 0.811, 10.646], [5.208, 3.607, 6.444], [2.001, 6.512, 8.664], [0.108, 1.765, 7.794], [2.524, 10.424, 6.874], [0.196, 3.945, 11.266], [7.856, 1.068, 11.811], [3.565, 5.803, 12.814], [3.102, 0.857, 13.253], [6.805, 2.175, 12.311], [10.142, 4.735, 8.094], [2.964, 9.984, 8.392], [10.496, 8.717, 11.056], [5.302, 9.312, 9.751], [8.266, 0.111, 13.02], [0.076, 7.246, 5.3], [8.816, 8.07, 13.07], [6.92, 10.474, 6.312], [5.052, 9.91, 12.505], [5.449, 0.636, 6.646], [6.545, 5.991, 6.585], [4.874, 5.736, 11.848], [3.738, 6.014, 6.308], [5.057, 3.62, 8.06], [6.549, 3.704, 10.065], [7.717, 6.801, 5.829], [5.443, 2.107, 5.967], [2.614, 6.814, 5.476], [1.752, 9.341, 5.942], [2.098, 7.201, 10.111], [5.653, 4.68, 9.123], [9.348, 0.839, 7.285], [1.266, 7.563, 7.668], [7.738, 8.35, 10.74], [9.539, 5.99, 7.273], [3.376, 6.123, 7.893], [2.557, 9.193, 11.746], [9.346, 4.829, 10.884], [9.103, 8.836, 6.415], [3.607, 10.402, 12.049], [0.343, 1.877, 9.37], [10.342, 3.314, 7.314], [9.159, 1.862, 11.328], [6.779, 3.646, 11.678], [9.23, 7.217, 6.229], [1.747, 1.745, 13.242], [8.367, 9.333, 13.988], [4.704, 5.48, 10.223], [9.113, 4.46, 9.322], [0.123, 2.311, 10.903], [4.172, 0.146, 9.271], [1.468, 8.025, 11.408], [8.191, 4.401, 11.909], [9.499, 6.401, 11.046], [1.198, 7.004, 12.61], [9.122, 7.917, 11.469], [7.96, 9.428, 8.509], [1.233, 1.528, 11.713], [7.228, 0.376, 10.527], [6.523, 4.466, 6.018], [3.907, 4.44, 5.88], [3.986, 0.092, 6.126], [6.944, 9.451, 9.824], [1.427, 7.761, 6.052], [8.323, 10.082, 7.083], [5.588, 4.397, 12.407], [5.762, 7.016, 12.233], [5.176, 6.732, 6.118], [1.083, 5.178, 8.704], [6.45, 5.825, 8.236], [5.37, 0.556, 8.265], [7.434, 1.285, 18.57], [2.297, 5.317, 15.228], [7.49, 4.193, 20.878], [6.101, 2.692, 18.075], [5.501, 9.252, 16.421], [9.268, 5.549, 19.08], [7.491, 7.974, 22.257], [0.496, 6.727, 20.675], [3.991, 4.198, 20.887], [5.741, 5.309, 21.161], [3.989, 7.977, 22.262], [7.573, 5.234, 17.132], [5.741, 0.065, 21.169], [0.491, 4.198, 20.887], [9.24, 1.428, 22.65], [2.292, 2.884, 18.77], [2.24, 1.433, 22.657], [3.99, 2.729, 22.281], [5.741, 1.43, 22.647], [0.446, 6.952, 18.535], [7.483, 6.649, 18.588], [9.222, 2.759, 18.636], [2.241, 9.125, 22.694], [2.241, 3.877, 22.7], [1.899, 3.29, 13.531], [8.837, 2.77, 15.886], [9.237, 3.873, 22.699], [0.494, 9.452, 20.877], [3.983, 1.48, 20.694], [9.321, 9.597, 15.234], [2.239, 6.682, 22.64], [4.05, 0.283, 16.944], [7.489, 1.475, 20.692], [4.664, 8.062, 14.895], [9.282, 0.235, 19.004], [5.667, 5.59, 19.014], [5.606, 4.88, 15.191], [5.597, 4.423, 17.036], [9.004, 7.957, 18.304], [3.979, 6.728, 20.676], [9.372, 9.61, 17.194], [0.493, 7.975, 22.262], [5.743, 9.121, 22.689], [2.241, 0.071, 21.175], [7.491, 9.448, 20.871], [6.056, 7.919, 17.832], [4.014, 5.754, 17.037], [3.989, 9.452, 20.877], [2.227, 9.559, 17.503], [0.491, 2.728, 22.282], [4.093, 1.713, 18.406], [9.242, 6.678, 22.629], [0.602, 1.827, 18.632], [9.241, 5.309, 21.161], [2.24, 5.315, 21.166], [3.943, 7.006, 18.591], [5.686, 0.396, 19.115], [5.744, 3.875, 22.7], [2.193, 8.147, 18.984], [2.254, 0.38, 19.009], [5.739, 6.681, 22.628], [0.492, 1.48, 20.694], [7.491, 2.726, 22.278], [2.264, 5.635, 18.896], [0.612, 8.43, 17.073], [9.24, 9.118, 22.687], [0.364, 5.549, 17.105], [9.326, 4.184, 17.248], [9.242, 0.065, 21.17], [3.744, 8.362, 17.104], [7.489, 6.721, 20.673], [2.257, 4.44, 17.122], [1.714, 5.216, 13.295], [0.714, 3.066, 16.81], [4.145, 6.084, 14.861], [5.584, 8.425, 13.322], [10.358, 1.838, 15.591], [3.92, 3.188, 16.952], [0.466, 0.52, 17.017], [0.678, 1.076, 14.253], [7.371, 10.354, 17.099], [6.865, 9.049, 14.612]]}, "structure_after_r2SCAN": {"cell_angstrom": [10.5, 10.5, 28.0], "elements": "O O Si Si Si Si O Si O O O Si O O O O O O O O Si Si Si Si O O O O O O O Si O O O O O O Si O Si O O O Si Si Si Si O O Si Si Si O O O Si O O O O O O Si Si Si O O O O O O Hf O O O Hf O Hf O O Hf Hf O Hf O O O O Hf O Hf Hf O O O O O O O O O O O O O O O O Hf O O Hf Hf O Hf O O O O Hf Hf Hf O Hf Hf Hf Hf O O O O O O Hf O O O O Hf Hf O O Hf Sc O Sc Ga Ga O O O O O", "tags": "0100001111100111010100100100001000100110110110111110111110110001001100001121112222212221222111221122212121111112122221121212122112112221121121211111111111", "positions_angstrom": [[1.488, 1.186, 7.1], [3.744, 0.787, 10.66], [5.208, 3.607, 6.444], [2.001, 6.512, 8.664], [0.108, 1.765, 7.794], [2.524, 10.424, 6.874], [0.212, 3.898, 11.26], [7.858, 1.017, 11.851], [3.528, 5.595, 12.806], [3.104, 0.87, 13.252], [6.806, 2.144, 12.303], [10.142, 4.735, 8.094], [2.964, 9.984, 8.392], [10.489, 8.673, 11.093], [5.298, 9.303, 9.747], [8.229, 0.072, 13.09], [0.076, 7.246, 5.3], [8.759, 8.009, 13.048], [6.92, 10.474, 6.312], [5.028, 9.872, 12.537], [5.449, 0.636, 6.646], [6.545, 5.991, 6.585], [4.835, 5.661, 11.834], [3.738, 6.014, 6.308], [5.057, 3.62, 8.06], [6.57, 3.71, 10.057], [7.717, 6.801, 5.829], [5.443, 2.107, 5.967], [2.614, 6.814, 5.476], [1.752, 9.341, 5.942], [2.092, 7.188, 10.123], [5.653, 4.68, 9.123], [9.348, 0.839, 7.285], [1.266, 7.563, 7.668], [7.73, 8.271, 10.698], [9.539, 5.99, 7.273], [3.376, 6.123, 7.893], [2.536, 9.168, 11.791], [9.366, 4.788, 10.882], [9.103, 8.836, 6.415], [3.594, 10.383, 12.06], [0.32, 1.849, 9.374], [10.342, 3.314, 7.314], [9.178, 1.798, 11.386], [6.805, 3.612, 11.664], [9.23, 7.217, 6.229], [1.676, 1.632, 13.263], [8.321, 9.249, 13.994], [4.668, 5.429, 10.217], [9.117, 4.446, 9.322], [0.121, 2.261, 10.91], [4.172, 0.146, 9.271], [1.466, 7.983, 11.435], [8.224, 4.343, 11.916], [9.514, 6.357, 11.06], [1.223, 6.936, 12.628], [9.106, 7.87, 11.452], [7.96, 9.428, 8.509], [1.243, 1.479, 11.705], [7.25, 0.305, 10.574], [6.523, 4.466, 6.018], [3.907, 4.44, 5.88], [3.986, 0.092, 6.126], [6.941, 9.414, 9.817], [1.427, 7.761, 6.052], [8.323, 10.082, 7.083], [5.632, 4.379, 12.399], [5.641, 6.98, 12.244], [5.176, 6.732, 6.118], [1.083, 5.178, 8.704], [6.45, 5.825, 8.236], [5.37, 0.556, 8.265], [7.435, 1.057, 18.572], [2.312, 5.179, 15.223], [7.492, 3.948, 20.878], [6.083, 2.448, 18.084], [5.541, 9.062, 16.457], [9.284, 5.295, 19.083], [7.493, 7.729, 22.257], [0.498, 6.482, 20.676], [3.993, 3.954, 20.888], [5.744, 5.064, 21.161], [3.991, 7.732, 22.263], [7.578, 4.963, 17.141], [5.743, -0.18, 21.17], [0.493, 3.953, 20.887], [9.243, 1.183, 22.65], [2.298, 2.636, 18.777], [2.242, 1.188, 22.657], [3.993, 2.484, 22.281], [5.743, 1.185, 22.647], [0.438, 6.706, 18.522], [7.5, 6.39, 18.579], [9.222, 2.516, 18.627], [2.243, 8.88, 22.694], [2.243, 3.632, 22.7], [1.631, 3.166, 13.668], [8.85, 2.513, 15.877], [9.239, 3.628, 22.699], [0.496, 9.207, 20.877], [3.985, 1.235, 20.694], [9.29, 9.425, 15.247], [2.241, 6.438, 22.641], [4.048, 0.08, 16.944], [7.491, 1.23, 20.692], [4.649, 7.892, 14.938], [9.282, -0.014, 19.009], [5.669, 5.352, 19.017], [5.613, 4.651, 15.183], [5.594, 4.186, 17.017], [9.02, 7.703, 18.295], [3.981, 6.483, 20.677], [9.382, 9.372, 17.204], [0.495, 7.73, 22.262], [5.745, 8.876, 22.689], [2.243, -0.174, 21.175], [7.493, 9.203, 20.871], [6.156, 7.663, 17.772], [4.035, 5.54, 17.009], [3.991, 9.207, 20.878], [2.243, 9.304, 17.518], [0.493, 2.483, 22.282], [4.098, 1.49, 18.394], [9.244, 6.433, 22.629], [0.614, 1.59, 18.63], [9.243, 5.064, 21.161], [2.242, 5.07, 21.166], [3.945, 6.735, 18.597], [5.689, 0.144, 19.116], [5.746, 3.63, 22.7], [2.18, 7.884, 18.979], [2.242, 0.125, 19.015], [5.741, 6.436, 22.628], [0.495, 1.235, 20.695], [7.493, 2.481, 22.278], [2.279, 5.38, 18.875], [0.618, 8.193, 17.068], [9.242, 8.873, 22.687], [0.358, 5.308, 17.092], [9.329, 3.929, 17.223], [9.244, -0.18, 21.17], [3.822, 8.169, 17.207], [7.491, 6.476, 20.674], [2.26, 4.227, 17.069], [1.665, 5.113, 13.294], [0.732, 2.826, 16.805], [4.174, 5.891, 14.841], [5.495, 8.372, 13.351], [10.377, 1.59, 15.574], [3.912, 2.967, 16.944], [0.46, 0.289, 17.014], [0.667, 0.806, 14.222], [7.382, 10.137, 17.116], [6.821, 8.954, 14.618]]}, "run_times": ["melt and quench of 2 cells with the learned potential PET-MAD, 64 runs (154 atoms): 1,962 to 5,348 s each on 4 vCPUs (AMD EPYC, Intel Xeon).", "r²SCAN relaxation, 128 runs (154 atoms): 89 to 797 s each on 16 vCPUs (AMD EPYC, Intel Xeon).", "HSE06 single point, 4 runs (154 atoms): 390 to 873 s each on 16 vCPUs (AMD EPYC, Intel Xeon)."]}